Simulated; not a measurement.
{"formula": "BaGeV2O8", "space_group": "P-3", "property": "phonon spectrum", "method": {"name": "harmonic phonons by finite displacements in r²SCAN", "program": "The DFT code for the forces and phonopy 4.13 for the interpolation, with our own scripts for the force constants and sums", "known_error": "In our tests of r²SCAN on insulators without moments, the highest optical frequency at Γ, without any longitudinal shift, was typically 1.3% from the measured one (91 crystals) and the entropy at 298 K 1.2% (62), with nine in ten within about 6 and 4%, but one soft polar mode was 30% too low."}, "notes": ["The force constants are from frozen waves at 4 distinct wavevectors, on a superlattice that is at least 10 Å across.", "The LO–TO splitting is from Born charges and ε∞ found by perturbation theory with r²SCAN.", "The optical frequencies at Γ are without the shift of the longitudinal modes.", "The sums over the modes are given whether or not the crystal survives to each temperature, and leave out anharmonicity and thermal expansion.", "An instability between the calculated wavevectors could be missed, as could a weak one to a uniform strain.", "The Debye temperature is that of a Debye spectrum with the same mean frequency, and can lie far from the usual one, which rests on the sound waves.", "The dispersion's lines are in the reciprocal axes of the conventional cell, and run from Γ up to the wave that doubles the primitive cell. A point with * is interpolated, which is least sure for the lowest branches, and can make a real mode imaginary. At ζ = 0 the longitudinal modes have their shift for that direction.", "The remaining notes are on the crystal's structure and ground state.", "In our tests on thirteen oxides of pentavalent V, the gap in r²SCAN was from 13% narrower than the measured one to 30% wider, and more often wider."], "structure": {"cell": {"a": 5.218, "c": 7.249}, "sites": [["Ba", "1a", 0, 0, 0], ["Ge", "1b", 0, 0, 0.5], ["V", "2d", "1/3", "2/3", 0.2788], ["O", "2d", "1/3", "2/3", 0.0511], ["O", "6g", 0.0682, 0.3138, 0.3438]], "relaxed_in": "r²SCAN", "starting_structure": "a calculated one from the Alexandria database"}, "values": {"has_imaginary_modes": false, "highest_frequency_cm-1": 999, "optical_frequencies_at_gamma_cm-1": [75, 75, 109, 109, 127, 164, 187, 187, 222, 222, 237, 262, 262, 296, 327, 342, 342, 388, 388, 419, 432, 446, 446, 483, 483, 746, 746, 815, 815, 872, 938, 942, 970], "highest_longitudinal_frequency_at_gamma_cm-1": 975, "frequencies_at_zone_boundary_cm-1": {"L": [48, 72, 86, 99, 105, 111, 154, 161, 187, 187, 215, 216, 239, 248, 257, 273, 283, 324, 333, 344, 345, 384, 407, 408, 440, 480, 485, 494, 751, 819, 856, 873, 884, 926, 938, 993], "A": [51, 51, 66, 66, 88, 100, 100, 113, 182, 182, 184, 219, 219, 237, 272, 272, 295, 329, 348, 348, 381, 381, 415, 441, 441, 480, 487, 487, 745, 745, 815, 815, 934, 948, 968, 975], "M": [54, 67, 71, 104, 106, 112, 150, 164, 171, 198, 214, 215, 243, 253, 258, 281, 283, 322, 331, 342, 346, 381, 402, 414, 437, 485, 486, 499, 752, 818, 849, 863, 900, 925, 934, 999]}, "dispersion_cm-1": {"(ζ, 0, 0)": {"ζ = 0": [0, 0, 0, 75, 85, 109, 109, 127, 164, 187, 190, 222, 222, 237, 262, 296, 303, 327, 342, 381, 388, 388, 419, 432, 446, 446, 483, 496, 746, 746, 815, 872, 938, 942, 958, 970], "ζ = 1/4*": [40, 52, 65, 85, 106, 111, 118, 145, 167, 184, 195, 220, 228, 251, 268, 290, 304, 318, 332, 356, 372, 393, 408, 416, 441, 464, 489, 496, 749, 791, 816, 877, 919, 933, 939, 993], "ζ = 1/2": [54, 67, 71, 104, 106, 112, 150, 164, 171, 198, 214, 215, 243, 253, 258, 281, 283, 322, 331, 342, 346, 381, 402, 414, 437, 485, 486, 499, 752, 818, 849, 863, 900, 925, 934, 999]}, "(ζ, ζ, 0)": {"ζ = 0": [0, 0, 0, 75, 85, 109, 109, 127, 164, 187, 190, 222, 222, 237, 262, 296, 303, 327, 342, 381, 388, 388, 419, 432, 446, 446, 483, 496, 746, 746, 815, 872, 938, 942, 958, 970], "ζ = 1/3*": [55, 65, 65, 99, 147, 147, 153, 157, 157, 204, 204, 209, 246, 246, 248, 291, 298, 298, 327, 354, 354, 375, 394, 394, 474, 474, 474, 492, 795, 795, 849, 880, 880, 928, 928, 997], "ζ = 1/2": [54, 67, 71, 104, 106, 112, 150, 164, 171, 198, 214, 215, 243, 253, 258, 281, 283, 322, 331, 342, 346, 381, 402, 414, 437, 485, 486, 499, 752, 818, 849, 863, 900, 925, 934, 999]}, "(0, 0, ζ)": {"ζ = 0": [0, 0, 0, 75, 75, 109, 109, 155, 164, 187, 187, 222, 222, 244, 262, 262, 296, 327, 342, 342, 388, 388, 419, 446, 446, 477, 483, 483, 746, 746, 815, 815, 937, 942, 970, 975], "ζ = 1/4*": [35, 35, 52, 70, 70, 106, 106, 136, 176, 184, 184, 220, 220, 240, 268, 268, 295, 328, 345, 345, 385, 385, 417, 443, 443, 479, 485, 485, 745, 745, 815, 815, 935, 945, 969, 975], "ζ = 1/2": [51, 51, 66, 66, 88, 100, 100, 113, 182, 182, 184, 219, 219, 237, 272, 272, 295, 329, 348, 348, 381, 381, 415, 441, 441, 480, 487, 487, 745, 745, 815, 815, 934, 948, 968, 975]}}, "density_of_states": {"bin_width_cm-1": 50, "percent_of_modes": [2, 9, 9, 8, 10, 8, 8, 8, 6, 9, 0, 0, 0, 0, 1, 3, 5, 4, 7, 3]}, "mean_frequency_cm-1": 399, "mean_frequency_by_element_cm-1": {"Ba": 81, "Ge": 271, "V": 430, "O": 448}, "debye_temperature_of_the_mean_frequency_K": 766, "widest_gap_cm-1": 246, "branch_groups": [{"branches": 28, "range_cm-1": [0, 499], "kinetic_energy_percent": {"O": 63, "V": 15, "Ba": 11, "Ge": 11}}, {"branches": 8, "range_cm-1": [745, 999], "kinetic_energy_percent": {"O": 78, "V": 21}}], "zero_point_energy_meV_per_atom": 74.3, "vibrational_free_energy_meV_per_atom": {"50 K": 74, "100 K": 72, "200 K": 62, "298 K": 45, "600 K": -43, "1000 K": -213}, "vibrational_entropy_J_per_K_mol_atoms": {"50 K": 1.9, "100 K": 5.8, "200 K": 13.7, "298 K": 20.2, "600 K": 34.6, "1000 K": 46.5}, "isochoric_heat_capacity_J_per_K_mol_atoms": {"50 K": 3.5, "100 K": 8.2, "200 K": 14.6, "298 K": 18.1, "600 K": 22.5, "1000 K": 24.0}, "isochoric_specific_heat_at_298_K_J_per_g_K": 0.494, "mean_on_site_force_constant_N_per_m": {"Ba": 69, "Ge": 402, "V": 817, "O": 264}, "rms_displacement_along_one_axis_at_298_K_Å": {"Ba": 0.112, "Ge": 0.075, "V": 0.077, "O": 0.106}, "rms_displacement_along_one_axis_at_0_K_Å": {"Ba": 0.042, "Ge": 0.036, "V": 0.038, "O": 0.062}, "rms_displacement_by_axis_at_298_K_Å": {"Ba": {"c": 0.085, "perpendicular to c": 0.123}, "Ge": {"c": 0.082, "perpendicular to c": 0.072}, "V": {"c": 0.08, "perpendicular to c": 0.075}, "O": {"c": 0.107, "perpendicular to c": 0.106}}}, "ground_state": {"method": "r²SCAN", "program": "dft", "energy_above_hull_meV_per_atom": 0, "magnetic_order": "none"}, "notes_on_the_results": {"notes": ["The zone's boundary is listed only where a wave doubles the cell. The softest mode there has 79% of its kinetic energy on Ba and 15% on O, and moves the atoms mostly perpendicular to c. Ba moves furthest."]}, "run_times": {"this_property": ["r²SCAN single point, 60 runs: from 7 s (12 atoms, 72 k-points) to 50 s (24 atoms, 36 k-points) on 4 vCPUs, summing to 25 min.", "r²SCAN DFPT permittivity and Born charges with their ground state (12 atoms, 72 k-points, further k-points of its own for the field's response): 10 s on 16 vCPUs (Intel Xeon).", "phonopy, phonon spectrum and thermal properties from given force constants (12 atoms): 5 s on 4 vCPUs (AMD EPYC).", "phonopy, phonon density of states from given force constants (12 atoms): 3 s on 4 vCPUs (AMD EPYC).", "phonopy, phonon dispersion from given force constants (12 atoms): 1 s on 4 vCPUs (AMD EPYC).", "Together these used 1.7 vCPU-hours."]}}